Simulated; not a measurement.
{"material": "amorphous Ti₃₇Zr₂₇B₂₀Si₁₆", "nominal_atomic_percent": {"B": 20.0, "Si": 16.0, "Ti": 37.0, "Zr": 27.0}, "how_its_cells_were_made": "The learned potential PET-MAD-S 1.6 cooled 6 melts of about 100 atoms (starting temperature 3500 to 3800 K) at 95 to 100 K/ps, with its pressure corrected to DFT's, to 45% of their starting temperature, and then to 300 K in a few ps. VASP, in r²SCAN at one k-point, without spin, then relaxed each glass's atoms and volume at 0 K. So fast a quench leaves more disorder than a real glass has, and the composition may really crystallise or unmix.", "cell": "Number 1 of 6. One cell's values scatter about the glass's.", "atoms_in_the_cell": {"B": 20, "Si": 16, "Ti": 37, "Zr": 27}, "structure": {"method": "A learned potential's quench, relaxed in r²SCAN by VASP.", "cubic_cell_side_angstrom": 11.717, "positions_angstrom": {"B": [[5.36, 5.61, 0.73], [1.56, 1.33, 2.31], [2.54, 4.07, 4.09], [7.44, 3.7, 3.0], [7.46, 7.14, 6.81], [11.58, 5.07, 10.6], [11.29, 6.21, 6.23], [0.39, 7.66, 6.69], [5.57, 11.69, 5.32], [8.08, 4.84, 11.33], [11.41, 3.32, 10.72], [3.64, 0.03, 8.65], [1.33, 1.69, 5.57], [7.2, 1.6, 11.54], [3.76, 8.56, 9.06], [9.29, 10.12, 6.29], [5.52, 5.51, 9.51], [3.12, 10.11, 8.82], [1.91, 3.28, 5.47], [6.31, 5.29, 11.06]], "Si": [[5.87, 9.24, 0.33], [7.13, 3.2, 6.41], [8.66, 11.51, 0.2], [2.74, 7.93, 4.32], [4.32, 2.19, 1.44], [2.4, 3.51, 2.1], [9.28, 2.49, 7.49], [10.21, 0.93, 3.89], [4.31, 3.83, 8.78], [9.42, 11.33, 7.98], [10.2, 8.4, 9.86], [3.61, 6.82, 1.07], [0.83, 9.97, 11.66], [6.21, 11.23, 3.49], [6.44, 7.49, 3.42], [11.34, 6.76, 2.02]], "Ti": [[3.22, 9.26, 11.36], [9.11, 3.09, 4.74], [9.33, 2.48, 11.53], [5.03, 7.27, 10.76], [5.19, 10.31, 9.85], [7.71, 9.74, 2.06], [3.79, 10.28, 4.71], [9.19, 7.5, 3.22], [0.13, 4.36, 0.95], [6.1, 5.38, 7.38], [2.8, 11.41, 1.42], [10.27, 9.03, 0.93], [7.96, 9.22, 10.78], [1.25, 8.83, 9.26], [9.78, 4.23, 9.59], [1.77, 11.58, 9.88], [9.68, 7.81, 6.0], [7.82, 6.45, 9.53], [5.9, 0.03, 0.91], [2.58, 8.46, 6.89], [11.57, 3.69, 6.75], [8.21, 9.1, 8.06], [6.58, 3.49, 0.92], [1.95, 5.98, 2.79], [1.02, 11.52, 3.94], [3.37, 6.32, 8.61], [9.18, 4.59, 1.99], [5.77, 7.79, 8.2], [0.21, 7.93, 4.47], [9.9, 6.3, 11.54], [11.25, 9.61, 7.36], [4.88, 7.26, 5.63], [10.71, 5.39, 4.27], [10.53, 10.88, 10.18], [11.25, 1.74, 9.18], [1.4, 4.08, 9.48], [1.42, 9.03, 2.23]], "Zr": [[2.09, 11.25, 6.79], [7.5, 0.42, 9.5], [7.41, 5.49, 4.7], [4.8, 5.04, 2.94], [10.01, 10.08, 3.98], [4.55, 1.51, 10.46], [11.23, 0.24, 1.37], [1.84, 5.73, 5.86], [5.17, 1.42, 7.27], [7.13, 9.25, 5.27], [8.16, 1.38, 2.34], [9.09, 5.19, 6.98], [4.54, 9.0, 2.51], [3.25, 1.64, 4.17], [5.06, 10.18, 7.21], [7.92, 0.45, 5.82], [4.24, 4.01, 5.94], [1.24, 6.92, 11.46], [2.33, 2.2, 7.79], [7.0, 3.41, 9.49], [0.29, 2.87, 3.63], [7.32, 6.85, 1.02], [11.07, 0.77, 6.33], [1.54, 2.04, 11.62], [3.67, 4.46, 11.44], [6.02, 2.2, 4.04], [11.47, 6.42, 8.6]]}}, "density": {"method": "The volume that VASP's r²SCAN gave after the learned potential's quench.", "known_error": "Against 31 measured amorphous metals it was 3% high on average, and its root-mean-square error in a change was 9%.", "g_per_cm3": 5.06}, "resistivity": {"method": "Calculated by the Kubo–Greenwood formula, in r²SCAN without spin, by our plane-wave PAW DFT code, at 500 eV on a shifted 3×3×3 mesh. The formula's delta function is broadened to a half-width of 0.1 eV at 1/e of its height. The conductivity is averaged over the axes. The structure is VASP's relaxed one, with no thermal motion, so the temperature enters only by the Fermi function. Spin–orbit coupling, localisation beyond the cell, and a real sample's impurities, voids and surfaces are left out.", "known_error": "It narrowly missed our bar on 93 measured amorphous metals with under 40% of Mn, Fe and Co. It was about 10% low on average, and the root-mean-square error of the logarithm was 26% (32% among films), against 53% for one constant. By a split made afterwards, the 71 that are based on transition metals give 21% against 28%, with 83% of clearly different pairs in the right order, where our bar is 85%. All ten that measure over 300 µΩ cm came out at 0.4 to 0.7 of that. Only one of the 93 held nitrogen, and none was a boride or phosphide of an early transition metal.", "at_300_k_microohm_cm": 201.0, "at_other_broadenings_microohm_cm": {"0.05 eV": 197.0, "0.2 eV": 206.0, "0.4 eV": 202.0}, "notes_on_the_results": {"cautions": ["The ten checked alloys that were calculated at over 200 µΩ cm came out at 0.5 to 1.4 of their measured values, and mostly too low."]}}, "density_of_states": {"method": "Our sums over the same levels, in r²SCAN without spin, by our plane-wave PAW DFT code, each broadened by exp(−x²/s²) with s = 0.15 eV, and counting both spins.", "known_error": "It wasn't checked against measurements. A measured Sommerfeld coefficient is larger than the bare one, by the electrons' coupling to vibrations and spins.", "at_the_fermi_level_per_ev_and_atom": 0.81}, "run_times": ["r²SCAN ground state and Kubo–Greenwood sums in our DFT code (100 atoms): 203 s on 16 vCPUs (AMD EPYC)."]}